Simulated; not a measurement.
{"formula": "CrCoRh", "space_group": "Cmcm", "property": "magnetic ground state among collinear orders", "method": {"name": "r²SCAN", "program": "dft", "known_error": "On metals of V to Ni other than oxides and halides in our tests, it told rightly whether a magnet has a net moment or is an antiferromagnet in 82 of 96, made strong magnets' net moments 14% too large on average, and gave moments to 13 of 22 that have no magnetic order. Its competing phases and elements may have used any of our builds. Put on one zero, their energies agreed within 0.13 meV per atom in nine of ten, but about one magnetic run in fifty ended in another state."}, "notes": ["The moments are spins alone, and a site's is that within a sphere whose radius is about 0.4 of its atom's shortest bond.", "r²SCAN puts the magnetic metals Cr, Fe and Co too low in energy beside many of their compounds, so one that has been made can seem unstable, most of all where that element is among its competing phases.", "Plain r²SCAN's moments in the antiferromagnetic metals that we tested were about right where the measured ones are large, but 1 to 2 μB too high where those are about 2 μB or less. Plain r²SCAN also gives moments, small or large, to many metals that have no magnetic order.", "r²SCAN's large moments on Cr made several metals' volumes over 5% too large in our tests."], "caution": "Some of these results are doubtful; see the notes after them.", "structure": {"cell": {"a": 2.69, "b": 13.497, "c": 4.209}, "sites": [["Cr", "4c", 0, 0.0586, 0.25], ["Co", "4c", 0, 0.7266, 0.25], ["Rh", "4c", 0, 0.3881, 0.25]], "relaxed_in": "r²SCAN", "starting_structure": "a calculated one from the Alexandria database"}, "values": {"magnetic_order": "antiferromagnetic", "kind_of_order_is_decided_in_this_method": true, "net_moment_μB_per_formula_unit": 0.0, "site_moments_μB": {"Cr": [2.58, -2.58], "Co": [1.8, -1.8], "Rh": [0.06, -0.06]}, "list_of_orders": [{"order": "the ground state's order (spins opposed in half of the Co–Co pairs at 2.58 Å, all of the Cr–Cr pairs at 2.63 Å, half of the Co–Cr pairs at 2.64 Å and none at 3.58 Å)", "energy_meV_per_magnetic_atom": -191}, {"order": "spins opposed in none of the Co–Co pairs at 2.58 Å, all of the Cr–Cr pairs at 2.63 Å, all of the Co–Cr pairs at 2.64 Å and all at 3.58 Å", "energy_meV_per_magnetic_atom": -176}, {"order": "spins opposed in half of the Co–Co pairs at 2.58 Å, all of the Cr–Cr pairs at 2.63 Å, half of the Co–Cr pairs at 2.64 Å and all at 3.58 Å", "energy_meV_per_magnetic_atom": -167}, {"order": "Co opposed to Cr (spins opposed in none of the Co–Co pairs at 2.58 Å, none of the Cr–Cr pairs at 2.63 Å, all of the Co–Cr pairs at 2.64 Å and all at 3.58 Å)", "energy_meV_per_magnetic_atom": -152}, {"order": "spins opposed in all of the Co–Co pairs at 2.58 Å, all of the Cr–Cr pairs at 2.63 Å, all of the Co–Cr pairs at 2.64 Å and none at 3.58 Å", "energy_meV_per_magnetic_atom": -114}, {"order": "parallel spins", "energy_meV_per_magnetic_atom": 0}]}, "ground_state": {"method": "r²SCAN", "program": "dft", "energy_above_hull_meV_per_atom": 163}, "notes_on_the_results": {"notes": ["By their coarse meshes of k-points, the list's energies can be several meV off.", "Spins are opposed in half of the Co–Co pairs at 2.58 Å and in all of the Cr–Cr pairs at 2.63 Å.", "This is the lowest state found from 34 collinear starts. The list's distances and energies, per Cr or Co atom, are from rougher runs with fewer k-points, on one structure close to the final one. With the two compared states relaxed and with the full k-points, this state lies 77 meV per Cr or Co atom below parallel spins. The list leaves out further states, from −110 up.", "In its magnetic order, a distortion shifts atoms by up to 0.04 Å, which is averaged out in the structure that is given."]}}